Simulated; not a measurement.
{"formula": "Rb3Ba2PaO6", "space_group": "C2/m", "property": "Bader charges", "method": {"name": "r²SCAN, with Bader's analysis of the density", "program": "our DFT code", "known_error": "In our tests on over 100 crystals, our DFT code's and VASP's mean charges of an element differed by 0.01 e in the median, and by about 0.3 e at most, in perchlorates, where our DFT code's match a calculation with all the electrons."}, "notes": ["A Bader charge is not an oxidation state: in a salt it's usually smaller, and in an alloy it also counts how the atoms share the space.", "Our own script averages the atoms' charges, and gives any maximum of the density on a bond between two like atoms of a non-metal or metalloid to those atoms.", "The values leave out spin–orbit coupling.", "The remaining notes are on the crystal's structure and ground state.", "Few compounds of Pa have been made, so a missing competing phase is likelier than usual.", "Where empty 5f levels set the gap, that in r²SCAN can be far narrower than a hybrid functional's, and we haven't tested it against measurement.", "With spin–orbit coupling a gap in r²SCAN is usually too narrow, so it needn't be nearer the real one than the gap without."], "structure": {"cell": {"a": 6.651, "b": 11.513, "c": 6.859, "beta": 108.94}, "sites": [["Rb", "2a", 0, 0, 0], ["Rb", "4g", 0, 0.3352, 0], ["Ba", "4h", 0, 0.1668, 0.5], ["Pa", "2d", 0, 0.5, 0.5], ["O", "4i", 0.2839, 0, 0.6871], ["O", "8j", 0.2018, 0.3608, 0.6875]], "relaxed_in": "r²SCAN", "starting_structure": "a calculated one from the Alexandria database"}, "values": {"mean_charges_e": {"Rb": 0.81, "Ba": 1.52, "Pa": 2.84, "O": -1.38}, "mean_basin_volumes_Å3": {"Rb": 26.3, "Ba": 25.1, "Pa": 16.2, "O": 17.2}}, "ground_state": {"method": "r²SCAN", "program": "our DFT code", "energy_above_hull_meV_per_atom": 0, "magnetic_order": "none"}, "run_times": {"this_property": ["Our DFT code, r²SCAN single point with Bader charges (12 atoms, 180 k-points): 31 s on 4 vCPUs (Intel Xeon)."]}}